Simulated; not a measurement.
{"property": "binding energies and charge levels of a defect pair", "host": "monoclinic ZrO₂", "formula": "ZrO2", "space_group": "P2_1/c", "defect": "Ge on a site of Zr next to Sc on a site of Zr", "symbol": "Ge_Zr–Sc_Zr", "method": "The defects' values and the gaps are calculated by DFT, and not measured. The main ones are the hybrid HSE06's, with PBE0's and r²SCAN's beside them where those were obtained. The program is the DFT code, a plane-wave PAW code, at 420 eV, with one mean-value k-point in each supercell. In every functional the cell is held at r²SCAN's lattice, and the host's sites and the distances between them are r²SCAN's. At each charge r²SCAN relaxed many starts in the small cell (sites, bonds made or broken, spins and random moves), and the best of those in the main cell. HSE06 then relaxed the best few at the charges that might be stable, with further starts where a carrier might settle on one atom. PBE0, whose gap is wider, relaxed HSE06's lowest states again. Charged cells have Kumagai and Oba's correction (Phys. Rev. B 89, 195205), by our own code, with the static permittivity. Band edges are the perfect crystal's in the same functional, a hybrid's from a coarse mesh plus r²SCAN's change to a fine one, and they aren't shifted to the measured gap. As a check of the size, r²SCAN's lowest structures were relaxed again in the large cell. There is no spin–orbit coupling, dispersion term or vibrational energy. Each run's spin is collinear and fixed. Open shells with no net spin were tried only on dangling bonds in a covalent crystal, or where some moments had turned over by themselves. Holes on separate anions were mostly tried only with parallel spins, so their net spin is undecided.", "known_error": "Against 60 measured levels of pairs, most of them in Si and none a deep one in an oxide, this method's HSE06 missed by 0.09 eV on average and by at most 0.42, so close levels or spins may be in the wrong order, and 14 of the 60 came out metastable or at or beyond a band's edge. Against 18 measured binding energies HSE06 missed by 0.21 eV on average and by at most 0.74, nearly always binding too strongly. Other functionals' values weren't checked against measurements. Levels in wide-gap oxides and nitrides are probably less sure, since they move with the share of exact exchange. The large cell moved about 95% of r²SCAN's levels and bindings by 0.09 eV or less, though it tends to move a layered host's further. Searching 61 defects again, with three times the random moves, found a lower state in HSE06 for 5 of them, by 0.2 to 0.5 eV, and at 7 of 183 stable charges.", "definitions": "The two parts are nearest neighbours of their kinds of site, and an interstitial lies beside its partner or on an atom beside it. A binding energy is the separate parts' energy less the pair's, so it's positive where they attract. At a fixed charge the parts share it in the cheapest way that their counted states allow, which may leave a hole (h⁺) or an electron (e⁻) to the crystal. At a given Fermi level each has its own stable charge, and electrons come and go at that level. A neutral defect is the lowest of its neutral state and its charged ones with their carriers given to the crystal, at the band's edge or self-trapped. Each charge has the lowest sites, shape and spin that were found for it, so a level may join states on unlike sites. Levels are thermodynamic. Stable charges, structures and unlabelled values are HSE06's. A level at or just beyond an edge is of a localised state, and may lie inside the real gap, above all where HSE06's is too narrow. Another functional's values are for the same charges, from its own valence band, and may lie outside its own gap. They're left out where no such state was obtained in it, or its lowest isn't counted. A state isn't counted if a carrier has over 30% of its weight spread on the far half of the atoms, so shallow, hydrogen-like levels are missing, and such a donor or acceptor shows as charged across the gap. Nor is one in which the host breaks down at an extreme charge, by joining its anions with more holes than the parts bring or by further atoms leaving their sites, though most that have a milder charge's shape do count, as do most pairs with v_O at +2. Such states weren't searched in full. A state's energy is its cell's less the perfect cell's, with its electrons exchanged at the valence band's top and no reservoir for its atoms. Its nearest atoms are in Å from its middle. An atom's moment is the spin in its share of the cell, which can be a neighbour's dangling bond's. A small v is a vacancy.", "notes_with_values_in_HSE06_unless_they_name_another_method": ["Some of these results are doubtful; see the notes after them."], "band_gap_eV": {"HSE06": 5.21, "PBE0": 5.97, "r2SCAN": 4.16}, "binding_energies": {"at_fixed_charge": [{"reaction": "Ge_Zr(+1) + Sc_Zr(0) → Ge_Zr–Sc_Zr(+1)", "doubt": "Undecided, since in HSE06 it would move by +0.4 eV with the rearranged states that aren't counted.", "binding_eV": {"HSE06": 0.32, "PBE0": 0.32}}, {"reaction": "Ge_Zr(0) + Sc_Zr(0) → Ge_Zr–Sc_Zr(0)", "binding_eV": {"HSE06": 0.47, "PBE0": 0.46, "r2SCAN": 0.33, "r2SCAN_in_the_large_cell": 0.33}}, {"reaction": "Ge_Zr(0) + Sc_Zr(-1) → Ge_Zr–Sc_Zr(-1)", "binding_eV": {"HSE06": 0.1, "PBE0": 0.1, "r2SCAN": 0.08, "r2SCAN_in_the_large_cell": 0.07}}, {"reaction": "Ge_Zr(-2) + Sc_Zr(-1) → Ge_Zr–Sc_Zr(-3)", "binding_eV": {"HSE06": -0.19, "PBE0": -0.19, "r2SCAN": -0.19, "r2SCAN_in_the_large_cell": -0.23}}], "by_fermi_level_in_HSE06": [{"fermi_level": "the host's own trapped hole's", "reaction": "Ge_Zr(+1) + Sc_Zr(+1) + e⁻ → Ge_Zr–Sc_Zr(+1)", "binding_eV": {"HSE06": 0.16}}, {"fermi_level": "mid-gap", "reaction": "Ge_Zr(0) + Sc_Zr(-1) → Ge_Zr–Sc_Zr(-1)", "binding_eV": {"HSE06": 0.1}}, {"fermi_level": "the conduction band's bottom", "reaction": "Ge_Zr(-2) + Sc_Zr(-1) → Ge_Zr–Sc_Zr(-3)", "binding_eV": {"HSE06": -0.19}}], "between_neutral_defects_in_HSE06": {"binding_eV": {"HSE06": 0.47}, "with_their_carriers_in_the_crystal": []}, "further_apart_in_r2SCAN": {"charge": -1, "about": "Some pairings beyond nearest neighbours, on the nearest pair's kinds of site, each relaxed once at its spin, with no search. A negative energy means that it's bound more strongly.", "pairings": [{"sites_apart_Å": 4.56, "energy_above_the_nearest_pair_eV": {"r2SCAN": 0.08}}]}}, "stable_charges_in_HSE06": [1, 0, -1, -3], "charge_transition_levels": [{"transition": "(+1/0)", "above_valence_band_eV": {"HSE06": 0.44, "PBE0": 0.82}, "below_conduction_band_in_HSE06_eV": 4.77}, {"transition": "(0/-1)", "above_valence_band_eV": {"HSE06": 0.95, "PBE0": 1.33, "r2SCAN": 0.33, "r2SCAN_in_the_large_cell": 0.33}, "below_conduction_band_in_HSE06_eV": 4.26}, {"transition": "(-1/-3)", "above_valence_band_eV": {"HSE06": 3.85, "PBE0": 4.24, "r2SCAN": 3.18, "r2SCAN_in_the_large_cell": 3.2}, "below_conduction_band_in_HSE06_eV": 1.35}], "levels_of_metastable_charges_between": [{"transition": "(-1/-2)", "above_valence_band_eV": {"HSE06": 4.03, "r2SCAN": 3.29}, "below_conduction_band_in_HSE06_eV": 1.18}, {"transition": "(-2/-3)", "above_valence_band_eV": {"HSE06": 3.68, "r2SCAN": 3.06}, "below_conduction_band_in_HSE06_eV": 1.52}], "parts_alone": {"Ge_Zr": {"stable_charges_in_HSE06": [1, 0, -2], "charge_transition_levels": [{"transition": "(+1/0)", "above_valence_band_eV": {"HSE06": 0.58, "PBE0": 0.96, "r2SCAN": 0.04, "r2SCAN_in_the_large_cell": 0.03}, "below_conduction_band_in_HSE06_eV": 4.63}, {"transition": "(0/-2)", "above_valence_band_eV": {"HSE06": 3.71, "PBE0": 4.09, "r2SCAN": 3.04, "r2SCAN_in_the_large_cell": 3.05}, "below_conduction_band_in_HSE06_eV": 1.5}], "levels_of_metastable_charges_between": [{"transition": "(0/-1)", "above_valence_band_eV": {"HSE06": 3.96, "PBE0": 4.35, "r2SCAN": 3.24, "r2SCAN_in_the_large_cell": 3.25}, "below_conduction_band_in_HSE06_eV": 1.25}, {"transition": "(-1/-2)", "above_valence_band_eV": {"HSE06": 3.46, "PBE0": 3.84, "r2SCAN": 2.84, "r2SCAN_in_the_large_cell": 2.84}, "below_conduction_band_in_HSE06_eV": 1.75}]}, "Sc_Zr": {"stable_charges_in_HSE06": [1, 0, -1], "charge_transition_levels": [{"transition": "(+1/0)", "above_valence_band_eV": {"HSE06": 0.34, "PBE0": 0.73}, "below_conduction_band_in_HSE06_eV": 4.87}, {"transition": "(0/-1)", "above_valence_band_eV": {"HSE06": 0.58, "PBE0": 0.97, "r2SCAN": 0.08, "r2SCAN_in_the_large_cell": 0.07}, "below_conduction_band_in_HSE06_eV": 4.62}]}}, "states": [{"method": "HSE06", "charge": 1, "stable_for_fermi_levels_eV": [0.0, 0.44], "net_spin_μB": 2, "structure": "One Ge lies 0.35 Å from a 7-fold site of Zr, with 6 O at 1.86 to 2.05 Å. One Sc lies on a 7-fold site of Zr, with 6 O at 2.07 to 2.20 Å. Those two atoms are 4.25 Å apart. Its largest moments, in μB, are 0.79 on O, 0.57 on O and 0.42 on O.", "energy_eV": {"HSE06": 1949.399}, "of_which_Kumagai_Oba_correction_eV": -0.073, "nearest_atoms": ["Ge 1.56 1.41 -0.35", "Sc -1.56 -1.41 0.35", "O 0.95 0.00 0.70", "O -0.07 2.30 -0.42", "O 0.82 0.57 -1.92", "O 2.59 2.71 -1.34", "O 2.28 2.43 1.15", "O 3.07 0.18 -0.98", "O -2.97 -2.56 1.33", "O -0.53 -2.15 2.01", "O -2.04 0.07 -1.06", "O -2.47 0.12 1.56", "O -0.03 -2.72 -0.47", "O -2.49 -2.52 -1.30", "O 2.81 -0.10 1.77"], "next_state_found": {"method": "HSE06", "higher_by_eV": {"HSE06": 0.04}, "net_spin_μB": 2, "structure": "One Ge lies 0.38 Å from a 7-fold site of Zr, with 6 O at 1.85 to 2.05 Å. One Sc lies on a 7-fold site of Zr, with 6 O at 2.05 to 2.23 Å. Those two atoms are 4.31 Å apart. Its largest moments, in μB, are 0.79 on O, 0.62 on O, 0.37 on O and 0.13 on O."}}, {"method": "HSE06", "charge": 0, "stable_for_fermi_levels_eV": [0.44, 0.95], "net_spin_μB": 1, "structure": "One Ge lies 0.34 Å from a 7-fold site of Zr, with 6 O at 1.86 to 2.02 Å. One Sc lies on a 7-fold site of Zr, with 6 O at 2.05 to 2.29 Å. Those two atoms are 4.24 Å apart. Its largest moments, in μB, are 0.57 on O and 0.42 on O.", "energy_eV": {"HSE06": 1949.837}, "of_which_Kumagai_Oba_correction_eV": 0, "nearest_atoms": ["Ge 1.51 1.45 -0.33", "Sc -1.51 -1.45 0.33", "O 0.89 0.04 0.71", "O -0.12 2.34 -0.40", "O 0.78 0.62 -1.91", "O 2.53 2.77 -1.33", "O 2.23 2.48 1.16", "O 3.02 0.25 -0.95", "O -0.20 -2.84 -0.42", "O -2.99 -2.52 1.34", "O -0.61 -2.02 2.16", "O -2.07 0.10 -1.05", "O -2.58 -2.47 -1.31", "O -2.52 0.18 1.58", "O 2.76 -0.04 1.78"], "next_state_found": {"method": "HSE06", "higher_by_eV": {"HSE06": 0.19}, "net_spin_μB": 1, "structure": "One Ge lies on a 7-fold site of Zr, with 6 O at 1.85 to 2.22 Å. One Sc lies on a 7-fold site of Zr, with 6 O at 2.00 to 2.33 Å. Those two atoms are 4.23 Å apart. Its largest moments, in μB, are 0.74 on O and 0.16 on O."}}, {"method": "HSE06", "charge": -1, "stable_for_fermi_levels_eV": [0.95, 3.85], "net_spin_μB": 0, "structure": "One Ge lies on a 7-fold site of Zr, with 6 O at 1.85 to 2.37 Å. One Sc lies on a 7-fold site of Zr, with 7 O at 2.02 to 2.74 Å. Those two atoms are 4.15 Å apart.", "energy_eV": {"HSE06": 1950.788}, "of_which_Kumagai_Oba_correction_eV": 0.215, "nearest_atoms": ["Ge 0.18 -1.53 -1.39", "Sc -0.18 1.53 1.39", "O -0.72 -2.91 -0.54", "O -1.31 -0.43 -1.59", "O 1.01 -0.44 -0.09", "O -0.45 -2.17 -3.10", "O 1.71 -2.53 -2.06", "O -1.31 3.03 2.14", "O -1.84 0.39 1.05", "O -0.90 2.21 -0.51", "O 0.60 0.02 2.73", "O 1.45 2.56 0.38", "O 1.05 2.61 3.06", "O 1.44 0.08 -2.57", "O 1.64 -2.85 0.65"], "next_state_found": {"method": "HSE06", "higher_by_eV": {"HSE06": 0.04}, "net_spin_μB": 0, "structure": "One Ge lies on a 7-fold site of Zr, with 6 O at 1.84 to 2.36 Å. One Sc lies on a 7-fold site of Zr, with 7 O at 2.06 to 2.31 Å. Those two atoms are 3.13 Å apart."}}, {"method": "HSE06", "charge": -2, "stable_for_fermi_levels_eV": null, "net_spin_μB": 1, "structure": "One Ge lies 0.45 Å from a 7-fold site of Zr, with 3 O at 1.81 to 1.84 Å. One Sc lies on a 7-fold site of Zr, with 7 O at 2.06 to 2.32 Å. Those two atoms are 3.01 Å apart. Its largest moments, in μB, are 0.49 on Ge.", "energy_eV": {"HSE06": 1954.814}, "of_which_Kumagai_Oba_correction_eV": 0.564}, {"method": "HSE06", "charge": -3, "stable_for_fermi_levels_eV": [3.85, 5.21], "net_spin_μB": 0, "structure": "One Ge lies 0.36 Å from a 7-fold site of Zr, with 3 O at 1.91 to 2.03 Å. One Sc lies on a 7-fold site of Zr, with 7 O at 2.03 to 2.45 Å. Those two atoms are 3.72 Å apart.", "energy_eV": {"HSE06": 1958.497}, "of_which_Kumagai_Oba_correction_eV": 1.053, "nearest_atoms": ["Ge 1.27 1.33 -0.27", "Sc -1.27 -1.33 0.27", "O -0.31 0.28 -0.51", "O 0.38 2.88 0.56", "O 0.80 2.04 -2.11", "O 0.47 -2.40 0.54", "O -0.52 -0.63 2.17", "O -1.98 -2.79 -1.19", "O -2.88 -0.18 1.23", "O -2.42 -2.89 1.46", "O -2.55 -0.21 -1.50", "O 2.43 -0.34 1.40", "O 2.89 -0.40 -1.50", "O 3.38 2.58 -1.35", "O 2.88 2.51 1.62"], "next_state_found": {"method": "HSE06", "higher_by_eV": {"HSE06": 0.03}, "net_spin_μB": 0, "structure": "One Ge lies 0.36 Å from a 7-fold site of Zr, with 3 O at 1.92 to 1.98 Å. One Sc lies on a 7-fold site of Zr, with 7 O at 2.08 to 2.33 Å. Those two atoms are 3.05 Å apart."}}], "search": {"charges_tried": [-5, -4, -3, -2, -1, 0, 1, 2], "r2SCAN_relaxations_in_the_small_cell": 481, "r2SCAN_relaxations_in_the_main_cell": 53, "HSE06_relaxations": 31}, "host_crystal": {"lattice": "relaxed in r²SCAN", "primitive_cell_Å": ["5.1540 0.0000 -0.0098", "0.0000 5.2256 0.0000", "-0.8618 0.0000 5.2606"], "atoms_Å": ["Zr 0.9036 0.2201 1.5249", "Zr 3.3885 5.0055 3.7259", "Zr 3.8195 2.8328 1.0956", "Zr 0.4727 2.3927 4.1552", "O -0.1904 3.8812 2.7459", "O 4.4826 1.3444 2.5049", "O 4.0516 1.2684 5.1352", "O 0.2405 3.9572 0.1156", "O 1.6574 0.8734 3.4432", "O 2.6348 4.3522 1.8076", "O 2.2039 3.4861 4.4379", "O 2.0883 1.7394 0.8129"], "static_permittivity_in_r2SCAN_xx_yy_zz": [22.5, 21.0, 16.8], "supercells": {"small": {"atoms": 72, "nearest_image_Å": 9.6}, "main": {"atoms": 144, "nearest_image_Å": 12.5, "matrix": [[-1, -2, -1], [1, -2, 1], [-2, 1, 1]], "k_point": [0.23, -0.23, 0.208]}, "large": {"atoms": 288, "nearest_image_Å": 16}}}, "notes_on_the_results": {"notes_with_values_in_HSE06_unless_they_name_another_method": ["Ge_Zr–Sc_Zr(+1) has a state in which atoms of the host have joined or left their sites to take the further holes, which isn't counted. It would lie under the less positive charges for a Fermi level below 1.31 eV. The state that is given lies 1.22 eV above it.", "Ge_Zr–Sc_Zr(+2) has a state in which atoms of the host have joined or left their sites to take the further holes, which isn't counted. It would lie under the less positive charges for a Fermi level below 0.88 eV.", "Sc_Zr(+1) has a state in which atoms of the host have joined or left their sites to take the further holes, which isn't counted. It would lie under the less positive charges for a Fermi level below 1.00 eV. The state that is given lies 1.08 eV above it.", "Sc_Zr(+2) has a state in which atoms of the host have joined or left their sites to take the further holes, which isn't counted. It would lie under the less positive charges for a Fermi level below 0.79 eV.", "In HSE06 the host traps a hole by itself, 0.17 eV from the band's edge, so a further one that a defect holds no more than 0.05 eV deeper isn't counted."]}, "run_times": ["search of many r²SCAN relaxations, four at a time, in the small cell, 10 runs (72 atoms): 722 to 1,658 s each on 16 vCPUs (AMD EPYC).", "r²SCAN relaxation, in the main cell, 55 runs: 39 to 299 s each on 8 vCPUs (AMD EPYC, Intel Xeon).", "HSE06 band edges, in the primitive cell (12 atoms): 15 s on 32 vCPUs (AMD EPYC).", "r²SCAN band edges, in the primitive cell, 2 runs (12 atoms): 4 to 33 s each on 32 vCPUs (AMD EPYC).", "HSE06 relaxation, in the main cell, 32 runs: 6 to 25 s each on one H100.", "r²SCAN relaxation, in the large cell, 5 runs: 4 to 9 s each on one H100.", "PBE0 relaxation, in the main cell, 6 runs: 5 to 14 s each on one H100.", "PBE0 band edges, in the primitive cell (12 atoms): 13 s on 32 vCPUs (AMD EPYC)."]}